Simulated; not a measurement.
{"material": "amorphous Hf₇₁Al₂₉ oxynitride with 10% N", "nominal_atomic_percent": {"Al": 10.48, "Hf": 25.66, "N": 6.39, "O": 57.47}, "how_its_cells_were_made": "The learned potential PET-MAD-S 1.6 cooled 6 melts of about 99 atoms (starting temperature 4100 to 4500 K) at 90 to 99 K/ps, with its pressure corrected to DFT's, to 45% of their starting temperature, and then to 300 K in a few ps. VASP, in r²SCAN+rVV10 without spin, then relaxed each glass's atoms and volume at 0 K. Springs kept the hot anions from pairing. So fast a quench leaves more disorder than a real glass has, and the composition may really crystallise or unmix.", "cell": "Number 5 of 6. One cell's values scatter about the glass's.", "atoms_in_the_cell": {"Al": 10, "Hf": 25, "N": 6, "O": 56}, "structure": {"method": "A learned potential's quench, last relaxed in r²SCAN+rVV10 by our DFT code.", "cubic_cell_side_angstrom": 10.526, "positions_angstrom": {"Al": [[3.04, 6.67, 10.17], [1.74, 9.06, 1.56], [6.92, 3.0, 2.61], [6.0, 3.41, 7.96], [5.14, 8.32, 8.55], [0.26, 6.48, 8.79], [0.71, 4.97, 0.82], [3.79, 1.86, 9.63], [7.59, 6.16, 8.83], [1.45, 5.24, 6.05]], "Hf": [[8.5, 6.92, 1.14], [9.45, 4.32, 3.78], [0.61, 9.93, 6.47], [9.97, 9.5, 9.39], [3.63, 4.78, 2.59], [1.22, 1.99, 1.56], [2.2, 2.5, 4.77], [4.23, 10.47, 6.66], [5.86, 4.52, 0.18], [6.51, 9.78, 3.9], [0.04, 7.26, 3.65], [9.16, 4.17, 7.27], [8.84, 2.32, 10.4], [4.25, 0.68, 2.28], [8.62, 7.8, 6.27], [3.38, 8.02, 4.65], [4.56, 6.28, 6.82], [9.66, 1.44, 4.47], [1.31, 2.05, 8.01], [7.39, 0.3, 7.24], [5.43, 2.98, 5.12], [6.5, 10.31, 10.35], [4.81, 8.03, 1.69], [6.93, 6.17, 3.98], [9.2, 10.18, 1.79]], "N": [[5.69, 10.12, 8.29], [4.36, 9.38, 3.47], [6.77, 4.14, 4.19], [0.94, 1.25, 5.75], [0.56, 0.24, 8.3], [9.33, 3.31, 5.56]], "O": [[2.13, 2.3, 10.03], [5.17, 6.6, 4.97], [2.05, 4.21, 1.62], [3.73, 7.08, 8.64], [5.83, 1.66, 3.35], [2.5, 9.5, 5.88], [2.43, 0.13, 1.43], [7.91, 1.02, 9.05], [10.0, 2.92, 8.59], [8.63, 2.61, 3.02], [7.79, 0.93, 1.03], [9.26, 6.35, 9.71], [0.23, 8.92, 0.69], [6.06, 0.07, 5.64], [7.35, 3.35, 0.81], [0.3, 5.42, 7.39], [8.22, 9.02, 0.17], [5.27, 3.85, 1.96], [10.31, 3.48, 0.76], [8.26, 0.07, 3.56], [4.23, 5.76, 0.61], [2.9, 8.04, 0.72], [0.4, 8.12, 8.3], [5.09, 4.33, 6.8], [8.38, 6.08, 7.23], [4.8, 1.04, 0.3], [6.93, 6.18, 10.49], [0.76, 5.47, 4.43], [10.45, 6.17, 1.84], [8.45, 9.03, 7.87], [1.63, 8.38, 3.26], [4.53, 8.41, 6.6], [10.37, 8.25, 5.45], [7.36, 4.27, 8.69], [8.86, 6.23, 4.68], [0.18, 0.57, 2.83], [0.58, 2.95, 3.51], [6.59, 2.25, 6.84], [3.36, 1.27, 8.01], [3.89, 1.49, 5.33], [7.21, 8.2, 4.97], [3.67, 6.72, 2.98], [5.97, 9.85, 1.8], [3.74, 4.02, 4.44], [2.95, 2.14, 2.78], [6.2, 6.96, 8.02], [8.14, 5.39, 2.38], [10.21, 0.88, 0.33], [2.69, 6.45, 6.04], [1.45, 5.87, 9.97], [9.06, 0.15, 6.01], [6.53, 7.3, 2.35], [4.93, 3.26, 9.35], [1.94, 3.6, 6.5], [5.4, 8.51, 10.31], [9.08, 8.23, 2.65]]}}, "density": {"method": "The volume that VASP's r²SCAN+rVV10 gave after the learned potential's quench.", "known_error": "It was 4% from the measured density (root mean square) in 45 oxide glasses and dense films.", "g_per_cm3": 8.13}, "thermal_conductivity": {"method": "Calculated by the harmonic theory of Allen and Feldman, in r²SCAN+rVV10 without spin, by our plane-wave PAW DFT code. That relaxed the cell's atoms again at its volume, to 0.003 eV/Å, and found its force constants by perturbation theory, at 500 eV and Γ. They were interpolated to 4×4×4 wavevectors, with the long-ranged forces of the Born charges. A mode's diffusivity sums its couplings to the others by the heat flux, and we gave that sum's delta function a Gaussian's standard deviation of 1.3 meV, which is four spacings of the lower half of the modes. The modes have Bose–Einstein statistics, and the structure is frozen at every temperature. Anharmonicity, the long free paths of sound waves, any electrons' heat and a film's interfaces are left out.", "known_error": "It usually reads low, and it failed its check on films. For about 55 bulk oxide glasses at room temperature, it gave a median 0.8 of the measured value, and 0.65 to 1.1 for eight in ten. About a quarter of those were measured as diffusivities, which we multiplied by our own heat capacities. For 19 oxide and nitride films the median was 0.8 too, but that range was 0.5 to 1.6, and it predicted the changes between one laboratory's films no better than assuming none. In–Zn and In–Ga–Zn oxides read 0.45 to 0.75, and no oxide of Hf or Zr could be checked. Other temperatures are nearly unchecked, and the cold values can be much lower still, as Si₃N₄'s was at 100 K.", "at_300_k_w_per_m_k": 0.869, "along_x_y_and_z_at_300_k_w_per_m_k": [0.845, 0.842, 0.921], "by_temperature_w_per_m_k": {"100 K": 0.396, "150 K": 0.565, "200 K": 0.698, "250 K": 0.797, "300 K": 0.869, "400 K": 0.962, "500 K": 1.02, "600 K": 1.05}}, "dielectric_response": {"method": "Perturbation theory in r²SCAN+rVV10 by our DFT code, on a shifted 2×2×2 mesh, with the ions' part from the harmonic modes at Γ. One soft mode can dominate that part in a cell.", "known_error": "These weren't themselves checked against measurements. In 356 oxide cells both constants were a median 2% above those of a method in VASP, whose static constant erred by about 25% against measured oxides. That one was 1.6 to 1.8 times too high for five of nine films with much La or Zr, and only 0.4 to 0.6 of the four highest measured constants, those of Nb₂O₅, SrTa₂O₆, LaLuO₃ and a bismuth borate.", "electronic_dielectric_constant": 4.27, "static_dielectric_constant": 17.0, "mean_born_charges_e": {"Al": 2.99, "Hf": 4.83, "N": -2.96, "O": -2.37}}, "run_times": ["r²SCAN+rVV10 relaxation, perturbation theory with a field and Allen–Feldman sums in our DFT code (97 atoms): 637 s on 16 vCPUs (AMD EPYC)."]}